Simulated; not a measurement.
{"material": "amorphous SiO₂/largely crystalline HfO₂ with an oxide layer of 75% Al and 25% Lu", "family": "dipole layers between amorphous silica and largely crystalline hafnia", "design": {"dopant": "Al", "codopant": "Lu", "share": 25}, "added_cations_1e14_per_cm2": {"Al": 5.44, "Lu": 1.81}, "method": "Learned potentials made this structure. NEP89 quenched the two films, and PET-MAD relaxed them, and then, with every mass set to 25 u, melted the middle of the stack at 5000 K, held it at 3200 K for 4.5 ps, cooled it to 1400 K in 9 ps and then to 100 K, and relaxed it. r²SCAN at 500 eV (PAW, Γ point, dipole correction) then relaxed it for up to 12 steps, towards 0.12 eV/Å. Atoms tagged 0 stayed where the potentials put them, and those tagged 2 moved as one body. The undoped stacks' and crystalline oxides' values were calculated beforehand in the DFT code, with the same PAW files. A threshold shift is the vacuum step of a blank, which is the same stack with a layer of HfO₂, less this stack's.", "check_against_measurements": "This method missed its check: for six elements, differences between mean shifts were 0.32 V off, where 0.25 was allowed and predicting no change gives 0.44. That supports a large change's direction, and not its size. The other quantities are unchecked. Measured with Al alone, in other stacks: +40 mV for each 10¹⁴/cm² (Suarez-Segovia et al., IEEE Electron Device Letters), and +0.12 V for 0.56 nm of its oxide (Zheng et al., IEEE Transactions on Electron Devices, 2022). No measured shift was compared for Lu.", "limits": "There is no silicon channel, gate metal or fixed charge, and the layer was put at the interface by hand. The potentials have no explicit long-range electrostatics. PET-MAD's energies favour large dipoles more than r²SCAN's do, so it probably exaggerates differences between layers. The slab's free faces can set its gap. The melt's height is fixed by an assumed volume for each oxide, which the added thickness mostly repeats.", "note": "This is one small glass. Its step scatters from glass to glass by 0.6 to 1.2 V, depending on the layer, so only the mean of many is a prediction. A state's shares are as the DFT code divides it among the atoms, and another division would give other shares.", "zero_of_the_shifts": "The blank only adds HfO₂ to HfO₂, which should shift nothing, yet its vacuum step lies 0.26 ± 0.05 V from that of the stack with no layer, for an unknown cause. So the zero of these shifts is unsure by about that much, and those from the blank were mostly more negative than the measured ones. This layer's mean shift is negative from the blank and positive from the stack with no layer, so the calculation doesn't show which way it moves a threshold.", "threshold_shift_of_all_cells_V": {"mean": -0.041, "standard_error": 0.077, "cells": 127, "mean_from_the_stack_with_no_layer": 0.223}, "r2SCAN": {"vacuum_step_hafnia_less_silica_eV": -2.024, "slab_gap_eV": 4.334, "highest_filled_state_shares": {"O": 0.95, "Si": 0.0, "Hf": 0.05, "Al": 0.0, "Lu": 0.0}, "lowest_empty_state_shares": {"O": 0.4, "Si": 0.0, "Hf": 0.6, "Al": 0.0, "Lu": 0.0}, "threshold_shift_V": 0.795, "largest_force_left_eV_per_angstrom": 0.069, "dopants": {"Al": {"effective_coordination_number": 3.92, "oxygen_bond_angstrom": 1.759, "share_of_its_oxygens_on_Si": 0.17, "share_of_its_oxygens_on_Hf": 0.61}, "Lu": {"effective_coordination_number": 5.35, "oxygen_bond_angstrom": 2.233, "share_of_its_oxygens_on_Si": 0.25, "share_of_its_oxygens_on_Hf": 0.67}}, "Si_O_Si_bridges": 44, "oxygens_on_one_Si": 8, "O_O_bonds": 0}, "structure_from_the_learned_potentials": {"cell_angstrom": [10.5, 10.5, 28.0], "elements": "O Si O O Si Si O O O O O Si O Si O Si O O Si O O O O Si Si O Si O Si O Si O O O Si Si O O Si O O O Si O Si O Si Si Si O O O Si Si O O O Si O O O O O O O Si O O O O O O O O O Hf Hf O O O O O O O O Hf O O O O O O O Hf O O O O O O Hf Hf O O O O Hf O Hf Hf O O O Hf Hf O O O O Hf O O O Hf O Hf O O O Hf Hf Hf O Hf O Hf O Hf Hf Hf Hf O O Hf O Al O O Lu O O O O O Al O Al Lu Al O Al O O Al", "tags": "10000011001001100010110110111100101010111001000100110000111000100000101021221112222212211222121221111221111112211112122111212222222222111122111111111111111111111111", "positions_angstrom": [[8.863, 9.296, 9.44], [5.124, 1.172, 6.067], [5.323, 3.706, 8.405], [8.865, 1.651, 5.77], [7.66, 2.62, 6.289], [10.136, 1.412, 6.74], [9.584, 3.224, 13.019], [3.574, 0.859, 9.97], [8.237, 4.099, 6.037], [4.528, 6.225, 8.411], [0.906, 7.697, 12.138], [8.641, 9.618, 7.897], [7.549, 8.554, 5.046], [7.076, 5.119, 14.059], [2.469, 3.442, 12.396], [0.167, 6.698, 8.431], [8.772, 8.165, 7.195], [3.753, 8.69, 8.872], [2.914, 10.045, 9.28], [9.89, 0.076, 7.619], [9.116, 3.797, 10.366], [4.691, 1.786, 12.19], [0.75, 8.021, 7.635], [0.33, 6.43, 11.337], [1.08, 9.277, 11.816], [2.434, 0.303, 7.931], [6.41, 8.919, 10.955], [3.975, 7.504, 14.371], [2.133, 3.927, 10.884], [3.321, 4.201, 9.795], [5.025, 7.752, 8.456], [9.002, 6.321, 5.227], [6.113, 1.666, 10.071], [10.246, 2.674, 7.769], [9.008, 10.366, 10.647], [6.013, 2.256, 8.602], [6.495, 7.874, 12.135], [3.163, 4.462, 7.008], [10.068, 2.698, 9.51], [1.501, 5.398, 11.095], [5.102, 9.86, 11.187], [3.552, 1.296, 5.687], [1.809, 5.321, 6.706], [7.544, 10.098, 11.252], [9.44, 5.14, 6.255], [1.423, 5.681, 8.259], [2.34, 0.419, 6.321], [8.937, 4.248, 11.95], [8.935, 7.883, 5.587], [7.305, 10.165, 7.173], [1.811, 9.54, 10.391], [7.827, 4.373, 15.385], [4.047, 4.688, 8.4], [1.264, 8.144, 6.086], [5.156, 1.198, 7.705], [0.493, 4.634, 5.985], [6.218, 8.151, 9.514], [4.889, 0.945, 10.88], [9.404, 1.3, 10.022], [9.471, 5.82, 7.733], [0.996, 1.225, 5.915], [10.416, 8.448, 5.182], [9.619, 5.73, 12.138], [2.024, 6.709, 5.839], [6.22, 2.295, 5.577], [6.49, 9.203, 6.124], [7.465, 2.416, 7.893], [5.609, 8.139, 6.98], [10.282, 7.017, 9.934], [2.268, 9.375, 5.799], [1.049, 2.94, 10.127], [5.518, 10.246, 5.39], [4.431, 5.008, 22.904], [4.005, 2.196, 14.662], [6.916, 10.257, 21.137], [8.391, 3.257, 22.524], [9.53, 6.701, 18.862], [3.002, 8.387, 18.794], [0.363, 8.448, 19.269], [1.666, 3.254, 21.138], [4.433, 8.506, 22.901], [6.913, 3.258, 21.141], [9.638, 3.266, 20.936], [4.434, 1.507, 22.902], [2.695, 4.461, 15.399], [5.801, 5.008, 21.431], [4.391, 10.259, 20.944], [7.817, 2.943, 17.88], [0.031, 5.15, 15.11], [1.666, 6.754, 21.14], [1.991, 1.502, 22.952], [9.686, 1.509, 22.89], [8.405, 8.375, 19.02], [0.552, 5.004, 21.423], [7.066, 9.255, 15.849], [7.245, 8.508, 22.952], [1.99, 5.002, 22.953], [10.344, 1.512, 19.25], [5.653, 8.235, 19.151], [6.048, 1.344, 16.434], [9.828, 3.149, 14.987], [0.555, 8.503, 21.421], [4.387, 6.759, 20.946], [5.624, 5.03, 19.204], [8.134, 6.735, 17.079], [0.077, 3.488, 17.062], [6.946, 4.895, 17.478], [1.069, 2.172, 14.689], [4.174, 5.902, 15.495], [0.556, 1.503, 21.42], [7.246, 1.506, 22.951], [2.8, 6.722, 16.852], [5.515, 6.64, 17.016], [9.597, 10.149, 18.839], [4.255, 3.395, 18.866], [1.991, 8.505, 22.952], [0.178, 9.97, 17.202], [6.915, 6.757, 21.142], [1.668, 10.254, 21.135], [1.469, 5.006, 17.086], [5.224, 3.897, 16.928], [2.191, 9.36, 15.787], [9.684, 5.009, 22.897], [9.597, 3.351, 18.823], [9.686, 8.506, 22.892], [8.392, 6.755, 22.525], [4.386, 3.262, 20.946], [9.638, 6.758, 20.936], [7.244, 5.007, 22.954], [3.136, 3.253, 22.53], [8.392, 10.255, 22.522], [5.803, 1.506, 21.43], [9.642, 10.258, 20.936], [3.138, 10.253, 22.528], [7.731, 0.04, 18.066], [9.353, 6.748, 15.316], [3.363, 2.256, 17.554], [4.166, 6.83, 18.762], [3.138, 6.753, 22.53], [5.804, 8.507, 21.43], [6.955, 8.422, 17.679], [8.989, 1.246, 15.399], [8.327, 5.074, 18.967], [1.6, 8.422, 17.462], [2.964, 4.954, 18.586], [3.003, 9.017, 14.29], [10.016, 8.46, 14.868], [7.442, 4.502, 12.599], [0.347, 10.417, 15.069], [4.382, 9.977, 14.046], [6.645, 0.484, 13.887], [0.274, 6.753, 17.189], [10.122, 9.996, 11.769], [5.64, 1.83, 19.268], [4.999, 1.05, 13.684], [5.496, 5.065, 14.302], [7.362, 0.509, 15.448], [6.063, 8.628, 13.981], [4.558, 2.345, 16.296], [7.592, 6.671, 14.294], [2.506, 3.073, 14.103], [1.78, 9.77, 13.205], [0.369, 5.008, 19.197], [6.792, 1.514, 18.04]]}, "structure_after_r2SCAN": {"cell_angstrom": [10.5, 10.5, 28.0], "elements": "O Si O O Si Si O O O O O Si O Si O Si O O Si O O O O Si Si O Si O Si O Si O O O Si Si O O Si O O O Si O Si O Si Si Si O O O Si Si O O O Si O O O O O O O Si O O O O O O O O O Hf Hf O O O O O O O O Hf O O O O O O O Hf O O O O O O Hf Hf O O O O Hf O Hf Hf O O O Hf Hf O O O O Hf O O O Hf O Hf O O O Hf Hf Hf O Hf O Hf O Hf Hf Hf Hf O O Hf O Al O O Lu O O O O O Al O Al Lu Al O Al O O Al", "tags": "10000011001001100010110110111100101010111001000100110000111000100000101021221112222212211222121221111221111112211112122111212222222222111122111111111111111111111111", "positions_angstrom": [[8.907, 9.285, 9.433], [5.124, 1.172, 6.067], [5.323, 3.706, 8.405], [8.865, 1.651, 5.77], [7.66, 2.62, 6.289], [10.136, 1.412, 6.74], [9.649, 3.211, 12.946], [3.585, 0.82, 9.985], [8.237, 4.099, 6.037], [4.528, 6.225, 8.411], [0.983, 7.663, 12.096], [8.641, 9.618, 7.897], [7.549, 8.554, 5.046], [7.106, 5.018, 13.988], [2.523, 3.365, 12.344], [0.167, 6.698, 8.431], [8.772, 8.165, 7.195], [3.753, 8.69, 8.872], [2.913, 10.036, 9.262], [9.89, 0.076, 7.619], [9.176, 3.82, 10.32], [4.729, 1.721, 12.181], [0.75, 8.021, 7.635], [0.35, 6.402, 11.328], [1.104, 9.247, 11.766], [2.434, 0.303, 7.931], [6.468, 8.902, 10.91], [4.02, 7.393, 14.214], [2.154, 3.877, 10.859], [3.329, 4.205, 9.786], [5.025, 7.752, 8.456], [9.002, 6.321, 5.227], [6.123, 1.64, 10.057], [10.246, 2.674, 7.769], [9.041, 10.359, 10.637], [6.013, 2.256, 8.602], [6.622, 7.822, 12.049], [3.163, 4.462, 7.008], [10.098, 2.688, 9.489], [1.48, 5.327, 11.102], [5.14, 9.81, 11.181], [3.552, 1.296, 5.687], [1.809, 5.321, 6.706], [7.566, 10.109, 11.21], [9.44, 5.14, 6.255], [1.423, 5.681, 8.259], [2.34, 0.419, 6.321], [8.981, 4.242, 11.899], [8.935, 7.883, 5.587], [7.305, 10.165, 7.173], [1.784, 9.523, 10.332], [7.904, 4.273, 15.274], [4.047, 4.688, 8.4], [1.264, 8.144, 6.086], [5.156, 1.198, 7.705], [0.493, 4.634, 5.985], [6.241, 8.151, 9.474], [4.918, 0.896, 10.864], [9.434, 1.304, 10.04], [9.471, 5.82, 7.733], [0.996, 1.225, 5.915], [10.416, 8.448, 5.182], [9.637, 5.733, 12.163], [2.024, 6.709, 5.839], [6.22, 2.295, 5.577], [6.49, 9.203, 6.124], [7.465, 2.416, 7.893], [5.609, 8.139, 6.98], [10.281, 6.99, 9.94], [2.268, 9.375, 5.799], [1.086, 2.887, 10.095], [5.518, 10.246, 5.39], [4.464, 4.909, 22.77], [4.05, 2.06, 14.602], [6.949, 10.158, 21.003], [8.424, 3.158, 22.39], [9.555, 6.614, 18.734], [3.043, 8.255, 18.678], [0.403, 8.361, 19.144], [1.699, 3.155, 21.004], [4.466, 8.407, 22.767], [6.946, 3.159, 21.007], [9.671, 3.167, 20.802], [4.467, 1.408, 22.767], [2.742, 4.342, 15.288], [5.834, 4.909, 21.297], [4.424, 10.16, 20.81], [7.883, 2.84, 17.757], [0.105, 5.076, 15.081], [1.699, 6.655, 21.006], [2.024, 1.403, 22.817], [9.719, 1.41, 22.756], [8.443, 8.295, 18.922], [0.585, 4.905, 21.289], [7.161, 9.158, 15.751], [7.278, 8.409, 22.818], [2.023, 4.903, 22.819], [10.402, 1.417, 19.135], [5.691, 8.109, 19.023], [6.129, 1.215, 16.318], [9.89, 3.044, 14.898], [0.588, 8.404, 21.287], [4.42, 6.66, 20.812], [5.661, 4.919, 19.09], [8.157, 6.649, 16.985], [0.146, 3.361, 16.948], [6.97, 4.788, 17.386], [1.123, 2.07, 14.585], [4.187, 5.815, 15.358], [0.589, 1.404, 21.286], [7.279, 1.407, 22.817], [2.796, 6.634, 16.688], [5.521, 6.496, 16.884], [9.657, 10.06, 18.712], [4.273, 3.272, 18.734], [2.024, 8.406, 22.818], [0.23, 9.888, 17.075], [6.948, 6.658, 21.008], [1.701, 10.156, 21.001], [1.463, 4.942, 16.916], [5.289, 3.714, 16.856], [2.237, 9.234, 15.663], [9.717, 4.91, 22.763], [9.652, 3.252, 18.691], [9.719, 8.407, 22.758], [8.425, 6.656, 22.391], [4.419, 3.163, 20.812], [9.671, 6.659, 20.802], [7.277, 4.908, 22.82], [3.169, 3.154, 22.396], [8.425, 10.156, 22.388], [5.836, 1.407, 21.296], [9.674, 10.159, 20.802], [3.171, 10.154, 22.393], [7.794, -0.05, 17.966], [9.384, 6.669, 15.215], [3.442, 2.042, 17.482], [4.201, 6.703, 18.63], [3.171, 6.654, 22.396], [5.837, 8.408, 21.295], [7.009, 8.344, 17.584], [9.05, 1.16, 15.284], [8.373, 4.972, 18.844], [1.647, 8.333, 17.345], [3.016, 4.843, 18.402], [3.067, 8.921, 14.176], [10.026, 8.377, 14.754], [7.474, 4.452, 12.512], [0.415, 10.332, 14.951], [4.459, 9.872, 14.035], [6.722, 0.368, 13.78], [0.281, 6.71, 17.059], [10.14, 9.954, 11.77], [5.715, 1.733, 19.153], [5.072, 0.933, 13.632], [5.532, 4.91, 14.246], [7.441, 0.402, 15.332], [6.139, 8.502, 13.907], [4.617, 2.176, 16.218], [7.576, 6.579, 14.249], [2.582, 2.952, 14.028], [1.852, 9.738, 13.128], [0.409, 4.928, 19.052], [6.857, 1.42, 17.922]]}, "run_times": ["melt and quench of 2 cells with the learned potential PET-MAD, 64 runs (164 atoms): 2,126 to 6,002 s each on 4 vCPUs (AMD EPYC, Intel Xeon).", "r²SCAN relaxation, 128 runs (164 atoms): 113 to 1,000 s each on 16 vCPUs (AMD EPYC, Intel Xeon).", "HSE06 single point, 4 runs (164 atoms): 379 to 558 s each on 16 vCPUs (AMD EPYC)."]}